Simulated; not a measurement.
{"formula": "CoPt", "space_group": "Pmma", "property": "surface energy and work function", "of": {"face": "(1 0 0)", "termination": "CoPt, with CoPt at 2.14 Å beneath it as cut"}, "method": {"name": "r²SCAN on a slab", "program": "dft", "known_error": "In our r²SCAN tests on four faces of Fe and Ni, work functions were 0.25 to 1.0 eV too low, and Fe's mean surface energy matched measurement; other magnets' are untested."}, "notes": ["The slab was started in the crystal's magnetic order, and no other was tried at the face.", "The surface stress is rough: in our test on one face of a metal, it went from 0.8 to 1.9 N/m with the mesh and the thickness.", "The moments are sizes, for each element's outermost atoms, however deep those lie. Each is within a sphere whose radius is about 0.4 of its atom's shortest bond, so a change in that bond at the face changes the value by that alone.", "The cut breaks 32.1 Co–Pt (2.64 Å), 8.0 Co–Co (2.61 Å) and 8.0 Pt–Pt (2.71 Å) bonds per nm², for the two new faces together.", "The slab is bare and stoichiometric. A learned potential (PET-OMat) chose its cut and starting positions, from which r²SCAN relaxed it. A reconstruction may have been missed, and no other thickness was tried.", "The values leave out spin–orbit coupling.", "The remaining notes are on the crystal's structure and ground state.", "r²SCAN puts the magnetic metals Cr, Fe and Co too low in energy beside many of their compounds, so one that has been made can seem unstable, most of all where that element is among its competing phases.", "r²SCAN can give a metal moments that are too large, or that the real one lacks, and can choose the wrong order."], "values": {"surface_energy_J_per_m2": 1.86, "work_function_eV": 5.13, "tensile_surface_stress_averaged_over_directions_N_per_m": 3.3, "outer_atoms_move_out_from_slab_middle_A": {"Co": -0.08, "Pt": 0.02}, "moment_within_spheres_of_topmost_atoms_μB": {"Co": 2.23, "Pt": 0.39}, "their_moment_within_spheres_in_the_crystal_μB": {"Co": 2.24, "Pt": 0.45}}, "structure": {"cell": {"a": 4.288, "b": 2.686, "c": 4.639}, "sites": [["Co", "2e", 0.25, 0, 0.1611], ["Pt", "2f", 0.25, 0.5, 0.6788]], "relaxed_in": "r²SCAN", "starting_structure": "a calculated one from the Open Quantum Materials Database", "slab": {"atoms": 12, "thickness_A": 12.9, "surface_cell": {"a": 2.69, "b": 4.64, "gamma": 90.0}}}, "ground_state": {"method": "r²SCAN", "program": "dft", "energy_above_hull_meV_per_atom": 4, "magnetic_order": "ferromagnetic"}, "run_times": {"this_property": ["The learned potential PET-OMat, first guess at the structure, which DFT may not use (4 atoms): 8 s on 4 vCPUs (AMD EPYC).", "The learned potential PET-OMat, screening and relaxations of candidate slabs, 3 runs (at most 96 atoms): from 20 s (1 face) to 1.9 min (12 faces) on 16 vCPUs, summing to 2.8 min.", "r²SCAN relaxation in a fixed cell, 4 runs (spin-polarised, cell with vacuum): from 15 s (12 atoms, 112 k-points, 4 steps) to 59 s (16 atoms, 84 k-points, 4 steps) on 16 vCPUs, summing to 2.8 min.", "r²SCAN single point, 7 runs (spin-polarised): from 11 s (4 atoms, 4,032 k-points) to 71 s (12 atoms, 273 k-points, cell with vacuum) on 16 vCPUs, summing to 4.8 min.", "Together these used 2.8 vCPU-hours.", "These runs were for 4 cuts of its faces together."]}}